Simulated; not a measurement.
{"formula": "YB6", "space_group": "Pm-3m", "property": "relaxed structure and ground state", "method": {"name": "r²SCAN0", "program": "dft", "in_general": "The crystal is relaxed with density functional theory in a plane-wave PAW code, using r²SCAN0, a hybrid of r²SCAN with a quarter of exact exchange, with spin. DFT starts from a learned potential's guess (PET-MAD or PET-OMat) where that lies near the starting structure, and from the starting structure too where the guess goes far. A few collinear magnetic orders are tried wherever a moment survives, and the relaxation keeps the starting symmetry unless such an order lowers it. All this is at 0 K, for perfectly ordered crystals, without zero-point energy, spin–orbit coupling, a Hubbard U or long-range dispersion forces. Here r²SCAN relaxes each crystal first and searches its magnetic orders. r²SCAN0 then relaxes it again on a coarser k-mesh, and its energy is corrected to the usual mesh by the change that r²SCAN shows between the two. In HSE06, where we tested it, that leaves an error of about 2 meV per atom in an insulator, and up to 20 in a metal. Where both functionals give a crystal no moments and a gap of over 0.15 eV, and r²SCAN shows that the coarser mesh displaces its structure, that is corrected in the same way."}, "notes": ["r²SCAN0 began from r²SCAN's result, and ran on a coarser k-mesh. Its energy is corrected to the usual mesh by the change that r²SCAN shows between the two, which in a metal leaves it uncertain by 5 to 20 meV per atom."], "values": {"volume_Å3_per_atom": 9.68, "density_g_per_cm3": 3.77, "formation_energy_eV_per_atom": -0.461, "band_gap_eV": 0.0, "magnetic_order": "none"}, "structure": {"cell": {"a": 4.077}, "sites": [["Y", "1a", 0, 0, 0], ["B", "6f", 0.1995, 0.5, 0.5]], "relaxed_in": "r²SCAN0", "starting_structure": "a calculated one from the Materials Project", "before_relaxation": {"space_group": "Pm-3m", "cell": {"a": 4.09}, "sites": [["Y", "1a", 0, 0, 0], ["B", "6f", 0.1989, 0.5, 0.5]]}}, "notes_on_the_results": {"notes": ["Relaxed YB₆: space group Pm-3m, 7 atoms in the primitive cell, 9.68 Å³ per atom, 3.77 g/cm³", "Neighbours: Y has 24 B at 3.00 Å. B has 5 B (1 at 1.63 and 4 at 1.73 Å) and 4 Y at 3.00 Å.", "Formation energy: −0.461 eV per atom, from hcp Y (space group P6_3/mmc, antiferromagnetic in the lowest state that our search found in r²SCAN0, unlike the real metal) and α-rhombohedral B (space group R-3m).", "Magnetism: no moments.", "r²SCAN had relaxed the crystal to 9.77 Å³ per atom.", "Band gap (r²SCAN0): none, so it is a metal."]}, "run_times": {"this_calculation": ["r²SCAN single point, 6 runs (7 atoms): from 3 s (500 k-points, light settings) to 4 s (256 k-points) on 4 vCPUs (AMD EPYC), summing to 23 s.", "r²SCAN relaxation (7 atoms, 9×9×9 k-mesh, 6 steps): 5 s on 4 vCPUs (AMD EPYC).", "r²SCAN0 relaxation (7 atoms, 256 k-points, 4 steps): 44 s on 16 vCPUs (AMD EPYC).", "Together these used 14 vCPU-minutes."]}}